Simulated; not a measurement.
{"formula": "CsBr", "space_group": "Pm-3m", "property": "the elastic constants, and the bulk, shear and Young's moduli", "method": {"name": "small strains, starting from the crystal as relaxed in BLYP", "program": "our DFT code", "run_in": "BLYP", "as_run": ["Our DFT code strained the relaxed crystal, in BLYP."], "in_general": "The cell is strained slightly along each independent direction, its atoms are relaxed, and the elastic constants are read from the stresses, in the ground state's own method and magnetic order. The moduli are Hill's means for a dense polycrystal at 0 K. They say how a perfect crystal gives at first, and nothing of when it yields or breaks. Our DFT code, VASP or ABINIT gives the forces and stresses, and our own scripts fit the constants to them. Outside our DFT code they also relax the atoms, and they correct VASP's stress for its cutoff."}, "notes": ["Our DFT code strained the relaxed crystal, in BLYP."], "caution": "Some of these results are doubtful; see the notes after them.", "structure": {"cell": {"a": 4.518}, "sites": [["Cs", "1a", 0, 0, 0], ["Br", "1b", 0.5, 0.5, 0.5]], "relaxed_in": "BLYP", "starting_structure": "a measured one from the Crystallography Open Database"}, "values": {"bulk_modulus_in_GPa": 10, "shear_modulus_in_GPa": 4, "Young's_modulus_in_GPa": 12}, "notes_on_the_results": {"notes": ["Elastic constants in GPa (atoms relaxed under strains of about 1%): C₁₁ = 23.7, C₁₂ = 3.3, C₄₄ = 2.4.", "A polycrystal, by Hill's mean: bulk modulus 10.1 GPa, shear modulus 4.5 GPa, Young's modulus 11.7 GPa, Poisson's ratio 0.31. The crystal is so anisotropic that the mean is only a rough guide, since Reuss's and Voigt's bounds put the shear modulus between 3.5 and 5.5 GPa."]}, "run_times": {"this_calculation": ["Our DFT code, BLYP relaxation in a fixed cell for the elastic constants, 2 runs (2 atoms, 256 k-points, 1 step): 2 s each on 4 vCPUs (Intel Xeon)."]}}